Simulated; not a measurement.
{"material": "amorphous SiO₂/largely crystalline HfO₂ with an oxide layer of 75% Lu and 25% Zr", "family": "dipole layers between amorphous silica and largely crystalline hafnia", "design": {"dopant": "Lu", "codopant": "Zr", "share": 25}, "added_cations_1e14_per_cm2": {"Lu": 5.44, "Zr": 1.81}, "method": "Learned potentials made this structure. NEP89 quenched the two films, and PET-MAD relaxed them, and then, with every mass set to 25 u, melted the middle of the stack at 5000 K, held it at 3200 K for 4.5 ps, cooled it to 1400 K in 9 ps and then to 100 K, and relaxed it. r²SCAN at 500 eV (PAW, Γ point, dipole correction) then relaxed it for up to 12 steps, towards 0.12 eV/Å. Atoms tagged 0 stayed where the potentials put them, and those tagged 2 moved as one body. The undoped stacks' and crystalline oxides' values were calculated beforehand in the DFT code, with the same PAW files. A threshold shift is the vacuum step of a blank, which is the same stack with a layer of HfO₂, less this stack's.", "check_against_measurements": "This method missed its check: for six elements, differences between mean shifts were 0.32 V off, where 0.25 was allowed and predicting no change gives 0.44. That supports a large change's direction, and not its size. The other quantities are unchecked. No measured shift was compared for Lu. No measured shift was compared for Zr.", "limits": "There is no silicon channel, gate metal or fixed charge, and the layer was put at the interface by hand. The potentials have no explicit long-range electrostatics. PET-MAD's energies favour large dipoles more than r²SCAN's do, so it probably exaggerates differences between layers. The slab's free faces can set its gap. The melt's height is fixed by an assumed volume for each oxide, which the added thickness mostly repeats.", "note": "This is one small glass. Its step scatters from glass to glass by 0.6 to 1.2 V, depending on the layer, so only the mean of many is a prediction. A state's shares are as the DFT code divides it among the atoms, and another division would give other shares.", "zero_of_the_shifts": "The blank only adds HfO₂ to HfO₂, which should shift nothing, yet its vacuum step lies 0.26 ± 0.05 V from that of the stack with no layer, for an unknown cause. So the zero of these shifts is unsure by about that much, and those from the blank were mostly more negative than the measured ones. This layer's mean shift is negative from the blank and positive from the stack with no layer, so the calculation doesn't show which way it moves a threshold.", "threshold_shift_of_all_cells_V": {"mean": -0.255, "standard_error": 0.071, "cells": 127, "mean_from_the_stack_with_no_layer": 0.009}, "r2SCAN": {"vacuum_step_hafnia_less_silica_eV": -0.889, "slab_gap_eV": 3.98, "highest_filled_state_shares": {"O": 0.94, "Si": 0.0, "Hf": 0.05, "Lu": 0.01, "Zr": 0.0}, "lowest_empty_state_shares": {"O": 0.4, "Si": 0.0, "Hf": 0.6, "Lu": 0.0, "Zr": 0.0}, "threshold_shift_V": -0.631, "largest_force_left_eV_per_angstrom": 0.056, "dopants": {"Lu": {"effective_coordination_number": 5.24, "oxygen_bond_angstrom": 2.207, "share_of_its_oxygens_on_Si": 0.31, "share_of_its_oxygens_on_Hf": 0.65}, "Zr": {"effective_coordination_number": 4.76, "oxygen_bond_angstrom": 2.062, "share_of_its_oxygens_on_Si": 0.45, "share_of_its_oxygens_on_Hf": 0.45}}, "Si_O_Si_bridges": 43, "oxygens_on_one_Si": 10, "O_O_bonds": 0}, "structure_from_the_learned_potentials": {"cell_angstrom": [10.5, 10.5, 29.0], "elements": "O Si O Si O O O Si O O Si Si O O Si Si O Si O Si O O O O O O Si O O Si Si O Si O O O O O O O O O Si O Si Si Si Si O O O O O O O O Si Si O O O O Si Si O O Si O O O O Si O O Hf O Hf O O O O O O O Hf Hf O Hf O O O O O O O O O O O Hf O Hf O O O Hf Hf O Hf O Hf O O O O Hf O O O O O Hf Hf Hf O Hf O Hf O O O O O Hf Hf O Hf Hf Hf O Hf O Hf O Lu O O Lu O O Lu O O O Lu Zr O O Lu O Zr O O Lu O", "tags": "100110101110011100010110001110011100100000011001011110001000101100111110121121111111111222122111222222212111222122212121222111112221211222211122111111111111111111111", "positions_angstrom": [[5.771, 0.895, 11.75], [8.084, 5.656, 6.568], [2.458, 1.23, 7.764], [2.122, 0.624, 11.821], [4.092, 6.16, 9.935], [4.621, 7.228, 5.473], [2.334, 3.19, 9.793], [8.967, 0.831, 7.152], [3.852, 6.61, 12.625], [5.566, 8.769, 10.734], [1.831, 3.312, 11.301], [7.81, 8.662, 6.769], [7.625, 8.585, 8.402], [8.334, 6.83, 10.606], [3.116, 6.217, 11.246], [6.63, 9.253, 9.547], [8.011, 5.58, 8.196], [2.859, 3.557, 5.735], [8.404, 7.239, 6.241], [8.425, 6.828, 12.251], [5.014, 1.647, 7.211], [9.887, 6.386, 12.787], [0.266, 3.087, 11.609], [6.356, 9.006, 6.137], [0.539, 3.223, 7.932], [4.599, 8.04, 7.936], [6.448, 2.277, 11.169], [9.157, 4.498, 10.335], [7.2, 6.112, 13.035], [5.016, 5.669, 5.887], [3.93, 6.607, 8.362], [7.635, 10.1, 10.491], [1.245, 7.381, 9.209], [2.508, 4.722, 11.793], [9.648, 1.973, 6.203], [4.716, 5.544, 7.465], [1.349, 0.697, 10.376], [10.43, 6.488, 8.92], [6.643, 5.344, 5.803], [5.637, 10.237, 8.726], [2.336, 6.854, 8.12], [2.965, 3.714, 7.346], [6.07, 1.26, 8.358], [8.105, 2.258, 11.091], [5.034, 9.954, 11.787], [10.417, 3.417, 6.414], [4.815, 8.59, 6.407], [0.283, 6.682, 14.157], [9.85, 0.458, 8.447], [9.982, 9.696, 10.98], [8.576, 0.263, 13.093], [1.303, 0.101, 13.1], [1.835, 7.087, 10.718], [3.967, 4.629, 5.14], [7.546, 1.38, 7.71], [0.984, 8.976, 9.012], [8.581, 9.826, 11.773], [3.644, 0.997, 6.622], [3.87, 9.921, 6.192], [9.304, 4.615, 6.183], [6.001, 3.469, 12.157], [1.226, 3.705, 5.431], [9.0, 5.853, 9.473], [9.159, 3.424, 11.562], [8.76, 9.914, 6.364], [3.258, 1.998, 5.375], [0.226, 10.251, 9.64], [5.33, 9.434, 13.279], [5.948, 2.279, 9.611], [8.67, 3.784, 13.063], [0.789, 8.223, 14.054], [2.073, 2.758, 8.299], [8.848, 10.414, 19.967], [3.272, 9.13, 22.038], [8.73, 9.981, 17.867], [6.529, 4.894, 19.003], [1.52, 8.015, 22.324], [1.54, 8.0, 20.175], [1.52, 2.743, 20.033], [2.613, 2.162, 12.138], [3.33, 8.311, 18.066], [5.71, 3.014, 17.489], [4.965, 2.622, 20.23], [1.316, 5.745, 19.107], [3.305, 1.246, 19.765], [3.171, 6.88, 19.477], [6.115, 2.264, 14.784], [10.271, 0.102, 23.427], [8.519, 4.2, 23.853], [5.018, 4.199, 23.86], [8.585, 10.288, 15.881], [8.522, 1.394, 23.802], [1.523, 9.454, 23.85], [5.067, 7.495, 20.168], [3.745, 5.298, 18.282], [3.14, 1.788, 17.836], [10.27, 9.13, 22.037], [8.519, 9.452, 23.852], [5.02, 6.643, 23.803], [3.272, 5.35, 23.429], [10.267, 1.353, 21.842], [3.272, 0.099, 23.429], [1.517, 6.644, 23.795], [8.614, 2.742, 20.153], [1.516, 1.395, 23.799], [10.267, 1.441, 19.77], [6.687, 2.938, 19.296], [10.26, 0.763, 17.903], [6.771, 0.1, 23.429], [3.273, 3.88, 22.038], [8.519, 2.764, 22.327], [8.456, 7.708, 20.307], [6.766, 3.881, 22.039], [3.272, 1.353, 21.847], [5.021, 9.451, 23.856], [9.223, 5.187, 16.712], [6.765, 6.604, 21.847], [5.452, 0.107, 16.537], [6.768, 9.132, 22.037], [1.582, 0.212, 19.761], [10.27, 6.602, 21.842], [8.519, 8.015, 22.326], [6.769, 5.349, 23.431], [4.456, 1.88, 16.213], [8.868, 6.073, 18.434], [10.294, 7.011, 19.613], [6.545, 8.475, 15.417], [5.208, 8.64, 16.911], [1.523, 4.202, 23.852], [3.272, 6.603, 21.845], [5.024, 1.394, 23.805], [4.758, 10.399, 19.857], [8.522, 6.641, 23.796], [5.307, 4.909, 16.979], [6.845, 6.828, 19.392], [10.271, 3.878, 22.037], [5.02, 8.013, 22.328], [1.522, 2.764, 22.325], [10.271, 5.35, 23.426], [3.915, 8.194, 15.345], [6.703, 10.282, 20.036], [6.919, 8.907, 18.519], [5.019, 2.763, 22.329], [6.769, 1.355, 21.845], [3.277, 4.789, 14.04], [10.138, 8.51, 18.159], [1.5, 5.661, 14.352], [1.981, 3.91, 18.099], [3.411, 10.123, 11.683], [8.218, 8.425, 12.556], [5.596, 7.354, 13.901], [9.771, 6.556, 15.427], [7.484, 4.546, 15.963], [3.599, 3.804, 15.987], [6.762, 0.075, 14.697], [2.725, 9.597, 14.505], [5.247, 5.351, 14.814], [5.909, 6.798, 17.49], [1.493, 9.556, 18.012], [0.155, 3.958, 17.09], [6.89, 4.023, 13.99], [3.532, 0.842, 14.762], [1.388, 9.988, 15.894], [10.17, 9.99, 14.479], [7.12, 1.065, 18.594]]}, "structure_after_r2SCAN": {"cell_angstrom": [10.5, 10.5, 29.0], "elements": "O Si O Si O O O Si O O Si Si O O Si Si O Si O Si O O O O O O Si O O Si Si O Si O O O O O O O O O Si O Si Si Si Si O O O O O O O O Si Si O O O O Si Si O O Si O O O O Si O O Hf O Hf O O O O O O O Hf Hf O Hf O O O O O O O O O O O Hf O Hf O O O Hf Hf O Hf O Hf O O O O Hf O O O O O Hf Hf Hf O Hf O Hf O O O O O Hf Hf O Hf Hf Hf O Hf O Hf O Lu O O Lu O O Lu O O O Lu Zr O O Lu O Zr O O Lu O", "tags": "100110101110011100010110001110011100100000011001011110001000101100111110121121111111111222122111222222212111222122212121222111112221211222211122111111111111111111111", "positions_angstrom": [[5.806, 0.899, 11.686], [8.084, 5.656, 6.568], [2.458, 1.23, 7.764], [2.166, 0.656, 11.75], [4.109, 6.153, 9.918], [4.621, 7.228, 5.473], [2.386, 3.215, 9.765], [8.967, 0.831, 7.152], [3.865, 6.643, 12.57], [5.582, 8.749, 10.697], [1.85, 3.329, 11.257], [7.81, 8.662, 6.769], [7.625, 8.585, 8.402], [8.33, 6.863, 10.544], [3.121, 6.239, 11.21], [6.641, 9.249, 9.534], [8.011, 5.58, 8.196], [2.859, 3.557, 5.735], [8.404, 7.239, 6.241], [8.492, 6.828, 12.176], [5.014, 1.647, 7.211], [9.972, 6.351, 12.614], [0.292, 3.064, 11.525], [6.356, 9.006, 6.137], [0.539, 3.223, 7.932], [4.599, 8.04, 7.936], [6.465, 2.29, 11.107], [9.172, 4.506, 10.298], [7.285, 6.079, 12.934], [5.016, 5.669, 5.887], [3.93, 6.607, 8.362], [7.654, 10.087, 10.469], [1.242, 7.388, 9.199], [2.51, 4.749, 11.726], [9.648, 1.973, 6.203], [4.716, 5.544, 7.465], [1.377, 0.733, 10.311], [10.43, 6.488, 8.92], [6.643, 5.344, 5.803], [5.637, 10.237, 8.726], [2.336, 6.854, 8.12], [2.965, 3.714, 7.346], [6.07, 1.26, 8.358], [8.12, 2.258, 11.005], [5.059, 9.966, 11.717], [10.417, 3.417, 6.414], [4.815, 8.59, 6.407], [0.374, 6.658, 13.976], [9.85, 0.458, 8.447], [10.019, 9.698, 10.947], [8.631, 0.288, 13.015], [1.346, 0.107, 12.996], [1.847, 7.114, 10.699], [3.967, 4.629, 5.14], [7.546, 1.38, 7.71], [0.984, 8.976, 9.012], [8.623, 9.824, 11.731], [3.644, 0.997, 6.622], [3.87, 9.921, 6.192], [9.304, 4.615, 6.183], [6.012, 3.502, 12.051], [1.226, 3.705, 5.431], [9.004, 5.862, 9.456], [9.187, 3.405, 11.491], [8.76, 9.914, 6.364], [3.258, 1.998, 5.375], [0.25, 10.266, 9.618], [5.342, 9.418, 13.19], [5.928, 2.31, 9.57], [8.744, 3.751, 12.999], [0.939, 8.168, 13.809], [2.073, 2.758, 8.299], [8.975, 10.363, 19.69], [3.416, 9.085, 21.71], [8.884, 9.842, 17.652], [6.641, 4.834, 18.726], [1.664, 7.971, 21.996], [1.66, 7.934, 19.849], [1.653, 2.702, 19.725], [2.65, 2.191, 12.088], [3.453, 8.218, 17.822], [5.795, 2.939, 17.231], [5.106, 2.545, 19.913], [1.45, 5.652, 18.808], [3.446, 1.182, 19.458], [3.298, 6.786, 19.221], [6.179, 2.213, 14.586], [10.415, 0.058, 23.099], [8.663, 4.156, 23.525], [5.162, 4.155, 23.532], [8.678, 10.228, 15.703], [8.666, 1.35, 23.474], [1.666, 9.41, 23.522], [5.198, 7.441, 19.871], [3.874, 5.203, 18.072], [3.21, 1.71, 17.545], [10.414, 9.086, 21.709], [8.663, 9.408, 23.525], [5.164, 6.598, 23.475], [3.416, 5.305, 23.101], [10.411, 1.308, 21.514], [3.416, 0.055, 23.101], [1.661, 6.6, 23.468], [8.771, 2.704, 19.826], [1.66, 1.351, 23.471], [10.417, 1.398, 19.452], [6.827, 2.877, 18.986], [10.414, 0.632, 17.631], [6.914, 0.056, 23.101], [3.417, 3.836, 21.71], [8.663, 2.72, 21.999], [8.608, 7.66, 19.988], [6.91, 3.837, 21.711], [3.416, 1.309, 21.519], [5.165, 9.407, 23.528], [9.346, 5.121, 16.444], [6.909, 6.559, 21.519], [5.496, 0.072, 16.353], [6.912, 9.087, 21.709], [1.724, 0.163, 19.518], [10.414, 6.558, 21.514], [8.663, 7.971, 21.998], [6.913, 5.305, 23.103], [4.519, 1.814, 15.947], [8.992, 5.937, 18.186], [10.428, 6.883, 19.323], [6.643, 8.447, 15.264], [5.312, 8.606, 16.769], [1.667, 4.158, 23.524], [3.416, 6.559, 21.517], [5.168, 1.35, 23.477], [4.872, 10.305, 19.498], [8.666, 6.597, 23.469], [5.42, 4.856, 16.791], [6.985, 6.758, 19.134], [10.415, 3.834, 21.71], [5.164, 7.969, 22.0], [1.666, 2.72, 21.997], [10.415, 5.306, 23.098], [4.027, 8.109, 15.186], [6.818, 10.266, 19.747], [7.046, 8.844, 18.264], [5.163, 2.719, 22.001], [6.913, 1.311, 21.517], [3.342, 4.762, 13.916], [10.274, 8.37, 17.868], [1.537, 5.59, 14.224], [2.111, 3.826, 17.763], [3.445, 10.149, 11.572], [8.3, 8.419, 12.533], [5.68, 7.326, 13.778], [9.84, 6.591, 15.23], [7.583, 4.476, 15.8], [3.626, 3.751, 15.805], [6.867, 0.032, 14.566], [2.847, 9.477, 14.302], [5.334, 5.302, 14.654], [6.024, 6.743, 17.255], [1.615, 9.432, 17.822], [0.254, 3.864, 16.784], [6.941, 3.988, 13.87], [3.596, 0.763, 14.522], [1.538, 9.85, 15.711], [10.297, 9.931, 14.359], [7.261, 1.012, 18.3]]}, "run_times": ["melt and quench of 2 cells with the learned potential PET-MAD, 64 runs (165 atoms): 2,137 to 4,841 s each on 4 vCPUs (AMD EPYC, Intel Xeon).", "r²SCAN relaxation, 127 runs (165 atoms): 140 to 736 s each on 16 vCPUs (AMD EPYC, Intel Xeon).", "HSE06 single point, 4 runs (165 atoms): 404 to 910 s each on 16 vCPUs (AMD EPYC, Intel Xeon)."]}